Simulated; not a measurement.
{"formula": "Mn2Rh4GaAl", "space_group": "P4/mmm", "property": "magnetic moments under pressure", "method": {"name": "r²SCAN, from cells of slightly less and more volume with the shape and atoms relaxed, at 0 K", "program": "dft", "known_error": "In our tests of r²SCAN on three strongly magnetic metals, the net moment's fall with pressure was within 12% of the measured one in two of them, but three times too small in YFe₂, and in 29 crystals whose d ln m/d ln V was 1 or more, another meta-GGA found no magnetic order in half, and typically differed by a factor of two in the rest."}, "notes": ["The remaining notes are on the crystal's structure and ground state.", "r²SCAN can give a metal moments that are too large, or that the real one lacks, and can choose the wrong order."], "caution": "The crystal's structure or ground state is in some doubt; see the notes after the results.", "structure": {"cell": {"a": 4.255, "c": 6.022}, "sites": [["Mn", "1a", 0, 0, 0], ["Mn", "1d", 0.5, 0.5, 0.5], ["Rh", "4i", 0, 0.5, 0.2488], ["Ga", "1b", 0, 0, 0.5], ["Al", "1c", 0.5, 0.5, 0]], "relaxed_in": "r²SCAN", "starting_structure": "a calculated one from the Open Quantum Materials Database"}, "values": {"log_moment_slope_with_log_volume": 0.42, "hydrostatic_bulk_modulus_GPa": 198}, "ground_state": {"method": "r²SCAN", "program": "dft", "energy_above_hull_meV_per_atom": 0, "magnetic_order": "antiferromagnetic"}, "notes_on_the_results": {"notes": ["With 2% less and more volume (steps of 0.02 in ln V), and the shape and atoms relaxed, in the same magnetic order, the pressure changes by +4.15 and −3.76 GPa, which is a bulk modulus of 198 GPa. Each 1% of volume changes a by 0.33% and c by 0.33%.", "The integral of the spin density's size, which is 1.13 μB per atom, changes by −0.85% when squeezed and by +0.84% when stretched, so d ln m/d ln V is 0.42.", "The remaining notes are on the crystal's structure and ground state.", "In its magnetic order, a distortion strains the crystal by up to 0.2%, which is averaged out in the structure that is given."]}, "run_times": {"this_property": ["r²SCAN relaxation in a fixed cell, 9 runs (16 atoms, 384 k-points, spin-polarised): from 27 s (1 step) to 50 s (3 steps) on 16 vCPUs, summing to 5.9 min."]}}